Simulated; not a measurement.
{"formula": "BiHgO2Br", "space_group": "P2_1/m", "property": "orbital make-up of the electronic states", "method": {"name": "r²SCAN+rVV10, with Löwdin's projections of the states", "program": "our DFT code", "known_error": "In our tests on 61 crystals, our DFT code and VASP agreed within 0.05 eV on a centre and 1 point on a share nine times in ten, but another choice of orbitals often changes a share by 10 to 60% of itself, and typically moves a centre by 0.1 eV, or by 0.3 for an early metal's d and 0.7 for a metal's p."}, "notes": ["Our DFT code projects the states on free atoms' orbitals, made orthogonal by Löwdin's method, and our own script averages over energy, so counts and shares are approximate.", "A shell's centre is the mean energy of the middle 80% of its filled states, over all its element's atoms, and its marks are the means around their 10% and 90% points. Its count includes its share of the bonds, so a formally empty shell has one too.", "What a shell has below the lowest energy that is counted, as in the 2s bands of N, O and F, is left out, so its count can be short.", "Energies are from the valence-band top, and states are counted down to −12 eV, or −17 for Bi 6s and Hg 5d. A shell may have gaps between its marks, so its centre is a mean and needn't be a level. Weight in a distant band can pull a mark far out, and the centre too.", "The shares of the highest filled and the lowest empty state are means over any states that are degenerate with them. Those within 0.3 eV can differ, since a flatter band nearby can outweigh that state.", "These states are calculated without spin–orbit coupling, which would split Bi 6p, Br 4p and Hg 5d.", "The remaining notes are on the crystal's structure and ground state.", "The gap in r²SCAN+rVV10 is typically 20 to 30% too narrow, by our tests."], "caution": "Some of these results are doubtful; see the notes after them.", "structure": {"cell": {"a": 6.448, "b": 4.216, "c": 7.635, "beta": 100.2}, "sites": [["Bi", "2e", 0.1775, 0.25, 0.4057], ["Hg", "2e", 0.1667, 0.25, 0.912], ["O", "2e", 0.9482, 0.25, 0.5844], ["O", "2e", 0.9879, 0.25, 0.1465], ["Br", "2e", 0.5304, 0.25, 0.8001]], "relaxed_in": "r²SCAN+rVV10", "starting_structure": "a calculated one, made by putting other elements into a structure from the Materials Project or the Crystallography Open Database and relaxing it with the learned potential PET-OMat"}, "values": {"filled_shells": {"Bi 6s": {"electrons_per_atom": 1.7, "centre_eV": -8.21, "lower_mark_eV": -9.9, "upper_mark_eV": -1.1}, "Bi 6p": {"electrons_per_atom": 1.5, "centre_eV": -3.2, "lower_mark_eV": -5.4, "upper_mark_eV": -1.0}, "Hg 5d": {"electrons_per_atom": 9.9, "centre_eV": -5.31, "lower_mark_eV": -6.0, "upper_mark_eV": -3.0}, "O 2p": {"electrons_per_atom": 5.0, "centre_eV": -2.5, "lower_mark_eV": -6.0, "upper_mark_eV": -0.6}, "Br 4p": {"electrons_per_atom": 5.5, "centre_eV": -1.99, "lower_mark_eV": -4.5, "upper_mark_eV": -0.7}}, "shares_within_0.3_eV_of_the_valence_band_top_percent": {"O 2p": 50, "Br 4p": 26, "Bi 6s": 10, "Hg 5d": 7, "Bi 6p": 5, "the rest": 2}, "shares_within_0.3_eV_of_the_conduction_band_bottom_percent": {"O 2p": 20, "Bi 6p": 13, "Br 4p": 11, "Bi 6s": 2, "Hg 5d": 1, "the rest": 54}, "shares_of_the_highest_filled_state_percent": {"O 2p": 47, "Br 4p": 30, "Bi 6s": 14, "Hg 5d": 4, "Bi 6p": 4, "the rest": 2}, "shares_of_the_lowest_empty_state_percent": {"O 2p": 27, "Bi 6p": 13, "Br 4p": 7, "Bi 6s": 2, "Hg 5d": 1, "the rest": 50}}, "ground_state": {"method": "r²SCAN+rVV10", "program": "our DFT code", "energy_above_hull_meV_per_atom": 16, "magnetic_order": "none"}, "notes_on_the_results": {"notes": ["The rest of the states lies in shells that aren't named, such as most elements' outer s, or in no orbital, as between the atoms. At the conduction-band bottom it is so large that the named shells are a poor description. Most metals' empty p shells aren't projected on, so their neighbours' counts and shares take in part of that weight."]}, "run_times": {"this_property": ["Our DFT code, r²SCAN+rVV10 single point with density of states (10 atoms, 96 k-points, 936-point k-mesh for the density of states): 38 s on 16 vCPUs (Intel Xeon)."]}}